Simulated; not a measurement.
{"series": "Guests making the same hops into vacancies of amorphous TiN, in which only the guest changes", "guest": "Hf", "host": "amorphous TiN", "what": "One Hf atom on a site of Ti, hopping into a vacancy of that site's element beside it. A real glass needn't diffuse by vacancies, which can close up, above all when it's warm.", "method": "Plane-wave PAW DFT in our DFT code, in neutral cells at the host's own lattice, with a Gaussian smearing of 0.1 eV and no vibrational terms. r²SCAN relaxed the atoms to about 0.025 eV/Å, and ran climbing-image elastic bands to 0.06, at the one k-point (¼, ¼, ¼) and without the program's default test that a top has only one unstable direction. Its energies are single points with a search for lower electronic states, on a shifted 2×2×2 mesh, with a smooth cutoff centred on 510 eV, and are extrapolated to no smearing. PBEsol and RPBE have the same structures, scaled to the host's volume in that functional, with no relaxation or search of their own, so a very low barrier can come out negative. They start from r²SCAN's state, or for a foreign guest from V to Ni afresh, with a moment on it.", "search": "The learned potential PET-MAD-S 1.6 tried 16 random vacancies, each with up to three of its nearest like atoms. 15 stayed open at both ends of a hop with a barrier, and each took its easiest such hop. r²SCAN ran 8 of them for the host's own atom, and these are among those that it confirmed. So they aren't a fair sample of all its sites, and probably favour that atom over a guest. A guest starts from that atom's band. The potential also relaxed three bowed paths for it, and r²SCAN ran the lowest that went another way, if that was about as low. Other neighbours' hops, and the vacancy's way back round the guest, weren't tried.", "definitions": "The substitution energy is that of exchanging a host atom for the guest, with both elements as reservoirs. It and the binding count from any lower state to which the host relaxed once its atom was put back (host_settled_by_eV). A vacancy's formation energy is against its own element too. The binding is positive where the guest makes the vacancy cheaper to form. The barrier is the path's top over its start. The activation over the host's own atom is the guest's barrier, less that atom's on the same hop and less the binding. An element's reference is its crystal, relaxed in each functional: hexagonal close-packed Hf; hexagonal close-packed Ti. A rate is (kT/h) exp(−barrier/kT), with that prefactor assumed, for a guest that is already at the start. It ignores the hop back, and so is no rate of diffusion. Neighbours lie within 0.45 Å of the sum of the two covalent radii. Charges and volumes are Bader's, and are null where the program warned of unstable basins at or beside the guest, and for Be, whose charges proved erratic. Moments are Hirshfeld's, and in a host that is otherwise no magnet a small one on the cell alone may be an artefact. atoms_near lists those within 3.6 Å of the guest, by their x, y and z from it in Å. band is at the one k-point, and gives each image's distance of the guest from its start in Å, and its energy in eV. Of the other bands, an unfinished one was usually stopped as too high, so its top is no saddle, and one to no well ends under 0.05 eV below its top. band's_warnings are the program's own codes. estimated_change_at_a_relaxed_volume_eV comes from the pressures and the bulk modulus, and isn't included in any value.", "lab_check": "This sort of host hasn't been checked. In metallic glasses, changes between guests in the main method's mean activation over the host's own atom missed those in measured activation energies of diffusion by 105% of their size.", "known_errors": "Sites differ, and one guest's barriers in one host scatter by a median 60% of their mean. A missed path leaves a barrier too high. Twice as many bowed paths from another seed moved 48 barriers by a mean of 0.000 eV (0.0% of their mean size). Going from the one k-point to the mesh moved 1309 barriers of voids and vacancies by a mean of 0.05 eV (5% of their mean size), and a 3×3×3 mesh then moved 16 voids' barriers by a mean of 0.02 eV (1% of their mean size). VASP's r²SCAN, on the same structures, differed from 23 barriers by a mean of 0.005 eV (0.5% of their mean size). The test of a top's order left 13 voids' barriers unchanged, 12 of them in metallic glasses. Three more, in trial cells of nitrides, gave no comparison, as the repeat found a lower start. No larger cell was tried.", "the_host": {"cells": "2 periodic cells with no surface, chosen from four or five for a low energy and no strong Bragg peak, though so small a cell can be partly ordered or demixed. Learned potentials quenched them from the melt (PET-MAD-S 1.6 at about 700 and 2000 K/ps), with springs to keep hot anions from pairing. The learned PET-MAD-S 1.6 annealed each briefly and kept whichever of 340 or more local disturbances, swaps of unlike atoms among them, lowered it, and r²SCAN relaxed it to about zero stress. Such a glass can still settle further, and a deposited film can be more porous, less pure or crystalline.", "atoms_in_a_cell": {"N": 60, "Ti": 60}, "in_r²SCAN_without_spin": {"density_g_cm3": 4.77, "one_cell's_rough_bulk_modulus_GPa": 200, "states_at_the_Fermi_level_per_eV_and_atom": 0.4, "mean_Bader_charges_e": {"N": -1.73, "Ti": 1.73}}}, "over_the_hops": {"on_Ti_sites": {"substitution_energy_eV": {"count": 4, "mean": {"r²SCAN": -0.02, "PBEsol": -0.02, "RPBE": 0.0}, "r²SCAN's_range": [-0.21, 0.11], "r²SCAN's_standard_error": 0.07, "methods'_agreement_beyond_0.05_eV": {"on_each_member's_sign": {"agree": 2, "disagree": 0, "too_close_to_tell": 2}, "on_each_pair's_order": {"agree": 5, "disagree": 0, "too_close_to_tell": 1}}}, "binding_to_the_vacancy_eV": {"count": 3, "mean": {"r²SCAN": 0.15, "PBEsol": 0.15, "RPBE": 0.18}, "r²SCAN's_range": [-0.23, 0.42], "methods'_agreement_beyond_0.05_eV": {"on_each_member's_sign": {"agree": 3, "disagree": 0}, "on_each_pair's_order": {"agree": 3, "disagree": 0}}}, "barrier_eV": {"count": 4, "mean": {"r²SCAN": 1.75, "RPBE": 1.6}, "r²SCAN's_range": [1.26], "r²SCAN's_standard_error": 0.36, "methods'_agreement_beyond_0.05_eV": {"on_each_member's_sign": {"agree": 4, "disagree": 0}, "on_each_pair's_order": {"agree": 5, "disagree": 0, "too_close_to_tell": 1}}}, "activation_over_the_host's_own_atom_eV": {"count": 3, "mean": {"r²SCAN": 0.28, "PBEsol": 0.25, "RPBE": 0.3}, "r²SCAN's_range": [0.33], "r²SCAN's_standard_error": 0.05, "methods'_agreement_beyond_0.05_eV": {"on_each_member's_sign": {"agree": 3, "disagree": 0}, "on_each_pair's_order": {"agree": 2, "disagree": 0, "too_close_to_tell": 1}}}}}, "hops": [{"hop": 1, "cell": 1, "between_sites_of": "Ti", "no_binding": "Beside the vacancy the guest led to an arrangement that is lower for the host's own atom too, and that gain would count as binding.", "barrier_eV": {"r²SCAN": 1.3, "PBEsol": 1.35, "RPBE": 1.19}, "substitution_energy_eV": {"r²SCAN": -0.21, "PBEsol": -0.2}, "barrier_of_the_host's_own_atom_eV": {"r²SCAN": 0.94, "PBEsol": 0.95, "RPBE": 0.81}, "log10_of_the_hop's_rate_per_s": {"100 °C": {"r²SCAN": -4.6, "PBEsol": -5.3, "RPBE": -3.2, "spread": 2.1}, "400 °C": {"r²SCAN": 3.4, "PBEsol": 3.1, "RPBE": 4.3, "spread": 1.2}}, "in_r²SCAN": {"with_no_vacancy": {"distance_from_the_site_Å": 0.0, "neighbours": {"N": {"count": 6, "shortest_Å": 2.11, "mean_Å": 2.22}, "Ti": {"count": 12, "shortest_Å": 2.74, "mean_Å": 3.3}}, "charge_e": 2.21, "volume_Å³": 11.1, "moment_μB": 0.0}, "at_the_start": {"neighbours": {"N": {"count": 6, "shortest_Å": 2.12, "mean_Å": 2.23}, "Ti": {"count": 9, "shortest_Å": 2.76, "mean_Å": 3.2}}, "charge_e": 2.29, "volume_Å³": 11.3, "moment_μB": 0.0}, "at_the_top": {"neighbours": {"N": {"count": 6, "shortest_Å": 2.01, "mean_Å": 2.38}, "Ti": {"count": 12, "shortest_Å": 2.83, "mean_Å": 3.38}}, "charge_e": 2.21, "volume_Å³": 12.3, "moment_μB": 0.0}, "moving_most_across_the_top": "the guest", "jump_Å": 2.37, "neighbours_left_behind": 8, "other_atoms_that_moved_over_1_Å": [], "band": [[0.0, 0.0], [0.3, 0.35], [0.9, 1.34], [1.4, 0.79], [1.6, 0.62], [2.0, 0.93], [2.4, 1.15]], "band's_warnings": ["neb_end_point"], "moved_with_spin": false, "rise_in_the_cell's_pressure_from_start_to_top_GPa": 0.18, "estimated_change_at_a_relaxed_volume_eV": {"barrier": -0.01}}}, {"hop": 2, "cell": 1, "between_sites_of": "Ti", "barrier_eV": {"r²SCAN": 1.65, "PBEsol": 1.63, "RPBE": 1.43}, "end_over_start_eV": {"r²SCAN": -0.04, "PBEsol": -0.03, "RPBE": -0.17}, "substitution_energy_eV": {"r²SCAN": -0.07, "PBEsol": -0.05, "RPBE": -0.04}, "binding_to_the_vacancy_eV": {"r²SCAN": 0.27, "PBEsol": 0.29, "RPBE": 0.26}, "activation_over_the_host's_own_atom_eV": {"r²SCAN": 0.33, "RPBE": 0.37}, "barrier_of_the_host's_own_atom_eV": {"r²SCAN": 1.05, "PBEsol": 1.15, "RPBE": 0.8}, "vacancy's_formation_energy_with_no_guest_eV": {"r²SCAN": 2.95, "PBEsol": 3.41, "RPBE": 2.58}, "log10_of_the_hop's_rate_per_s": {"100 °C": {"r²SCAN": -9.3, "PBEsol": -9.1, "RPBE": -6.4, "spread": 2.9}, "400 °C": {"r²SCAN": 0.8, "PBEsol": 1.0, "RPBE": 2.4, "spread": 1.6}}, "in_r²SCAN": {"with_no_vacancy": {"distance_from_the_site_Å": 0.0, "neighbours": {"N": {"count": 5, "shortest_Å": 2.1, "mean_Å": 2.23}, "Ti": {"count": 12, "shortest_Å": 2.85, "mean_Å": 3.21}}, "charge_e": 1.87, "volume_Å³": 13.0, "moment_μB": 0.0}, "at_the_start": {"neighbours": {"N": {"count": 5, "shortest_Å": 2.09, "mean_Å": 2.24}, "Ti": {"count": 11, "shortest_Å": 2.89, "mean_Å": 3.26}}, "charge_e": 1.99, "volume_Å³": 13.2, "moment_μB": 0.0}, "at_the_top": {"neighbours": {"N": {"count": 5, "shortest_Å": 1.99, "mean_Å": 2.32}, "Ti": {"count": 9, "shortest_Å": 2.88, "mean_Å": 3.35}}, "charge_e": 2.18, "volume_Å³": 13.7, "moment_μB": 0.0, "cell's_moment_μB": 0.5}, "moving_most_across_the_top": "the guest", "at_the_end": {"neighbours": {"N": {"count": 5, "shortest_Å": 2.08, "mean_Å": 2.17}, "Ti": {"count": 11, "mean_Å": 3.31}}, "charge_e": 2.15, "volume_Å³": 12.5, "moment_μB": 0.0}, "jump_Å": 2.57, "neighbours_left_behind": 10, "other_atoms_that_moved_over_1_Å": [], "band": [[0.0, 0.0], [0.1, 0.18], [0.5, 0.26], [0.9, 0.28], [1.2, 0.94], [1.7, 1.69], [2.4, 0.38], [2.6, 0.04]], "moved_with_spin": false, "rise_in_the_cell's_pressure_from_start_to_top_GPa": 0.89, "estimated_change_at_a_relaxed_volume_eV": {"barrier": -0.03}}}, {"hop": 3, "cell": 2, "between_sites_of": "Ti", "barrier_eV": {"PBEsol": 2.83, "RPBE": 2.55}, "end_over_start_eV": {"r²SCAN": 0.25, "PBEsol": 0.42, "RPBE": 0.2}, "substitution_energy_eV": {"r²SCAN": 0.11, "PBEsol": 0.15, "RPBE": 0.13}, "binding_to_the_vacancy_eV": {"r²SCAN": 0.42, "PBEsol": 0.44, "RPBE": 0.42}, "activation_over_the_host's_own_atom_eV": {"PBEsol": 0.14, "RPBE": 0.21}, "barrier_of_the_host's_own_atom_eV": {"r²SCAN": 2.2, "PBEsol": 2.25, "RPBE": 1.92}, "vacancy's_formation_energy_with_no_guest_eV": {"r²SCAN": 2.98, "PBEsol": 3.53, "RPBE": 2.64}, "log10_of_the_hop's_rate_per_s": {"100 °C": {"r²SCAN": -24.9, "PBEsol": -25.3, "RPBE": -21.5, "spread": 3.8}, "400 °C": {"r²SCAN": -7.8, "PBEsol": -8.0, "RPBE": -5.9, "spread": 2.1}}, "in_r²SCAN": {"with_no_vacancy": {"distance_from_the_site_Å": 0.1, "neighbours": {"N": {"count": 6, "shortest_Å": 2.1, "mean_Å": 2.28}, "Ti": {"count": 12, "shortest_Å": 2.74, "mean_Å": 3.22}}, "charge_e": 2.05, "volume_Å³": 11.7, "moment_μB": 0.0}, "at_the_start": {"neighbours": {"N": {"count": 5, "shortest_Å": 2.07, "mean_Å": 2.13}, "Ti": {"count": 12, "shortest_Å": 3.1, "mean_Å": 3.31}}, "charge_e": 2.25, "volume_Å³": 11.6, "moment_μB": 0.0, "atoms_near": "N -0.51 1.31 1.52; N 0.69 -1.80 0.76; N -1.86 -0.93 0.11; N -0.49 0.36 -2.12; N 1.62 1.38 -0.62; N -0.47 -2.46 -1.83; Ti -1.19 -2.82 0.49; Ti 0.21 2.36 -2.03; Ti 0.04 3.06 0.76; Ti 2.48 -1.42 1.38; Ti 1.39 -2.68 -1.01; Ti 2.76 1.37 1.09; Ti 0.23 -1.12 -3.10; Ti -2.52 -1.25 -1.76; Ti -2.36 1.42 2.03; Ti 3.06 0.06 -1.62; Ti 0.79 1.31 3.11"}, "at_the_top": {"neighbours": {"N": {"count": 6, "shortest_Å": 1.98, "mean_Å": 2.42}, "Ti": {"count": 11, "shortest_Å": 2.95, "mean_Å": 3.34}}, "charge_e": 2.23, "volume_Å³": 12.7, "moment_μB": 0.0, "cell's_moment_μB": 0.4}, "moving_most_across_the_top": "the guest", "at_the_end": {"neighbours": {"N": {"count": 6, "shortest_Å": 2.08, "mean_Å": 2.17}, "Ti": {"count": 11, "shortest_Å": 2.97, "mean_Å": 3.22}}, "charge_e": 2.33, "volume_Å³": 10.6, "moment_μB": 0.0, "cell's_moment_μB": 0.8}, "jump_Å": 2.27, "neighbours_left_behind": 9, "other_atoms_that_moved_over_1_Å": [], "band": [[0.0, 0.0], [0.0, 0.14], [0.1, 0.2], [0.4, 1.1], [1.1, 2.78], [1.9, 0.77], [2.2, 0.29], [2.3, 0.22]], "moved_with_spin": false, "rise_in_the_cell's_pressure_from_start_to_top_GPa": 1.01, "estimated_change_at_a_relaxed_volume_eV": {"barrier": -0.03}}}, {"hop": 4, "cell": 2, "between_sites_of": "Ti", "barrier_eV": {"r²SCAN": 1.26, "PBEsol": 1.35, "RPBE": 1.22}, "end_over_start_eV": {"r²SCAN": -0.61, "PBEsol": -0.58, "RPBE": -0.47}, "substitution_energy_eV": {"r²SCAN": 0.08, "PBEsol": 0.03, "RPBE": 0.12}, "binding_to_the_vacancy_eV": {"r²SCAN": -0.23, "PBEsol": -0.27, "RPBE": -0.14}, "activation_over_the_host's_own_atom_eV": {"r²SCAN": 0.33, "PBEsol": 0.41, "RPBE": 0.32}, "barrier_of_the_host's_own_atom_eV": {"r²SCAN": 1.16, "PBEsol": 1.21, "RPBE": 1.05}, "vacancy's_formation_energy_with_no_guest_eV": {"r²SCAN": 2.35, "PBEsol": 2.69, "RPBE": 1.91}, "log10_of_the_hop's_rate_per_s": {"100 °C": {"r²SCAN": -4.1, "PBEsol": -5.3, "RPBE": -3.6, "spread": 1.7}, "400 °C": {"r²SCAN": 3.7, "PBEsol": 3.1, "RPBE": 4.0, "spread": 0.9}}, "host_settled_by_eV": {"r²SCAN": 0.24}, "in_r²SCAN": {"with_no_vacancy": {"distance_from_the_site_Å": 0.3, "neighbours": {"N": {"count": 5, "shortest_Å": 2.1, "mean_Å": 2.2}, "Ti": {"count": 10, "shortest_Å": 2.89, "mean_Å": 3.17}}, "charge_e": 1.97, "volume_Å³": 13.3, "moment_μB": 0.0}, "at_the_start": {"neighbours": {"N": {"count": 4, "shortest_Å": 2.01, "mean_Å": 2.08}, "Ti": {"count": 9, "shortest_Å": 2.85, "mean_Å": 3.18}}, "charge_e": 2.04, "volume_Å³": 13.5, "moment_μB": 0.0}, "at_the_top": {"neighbours": {"N": {"count": 4, "shortest_Å": 1.95, "mean_Å": 2.14}, "Ti": {"count": 11, "shortest_Å": 2.93, "mean_Å": 3.36}}, "charge_e": 2.16, "volume_Å³": 13.6, "moment_μB": 0.1, "cell's_moment_μB": 0.7}, "moving_most_across_the_top": "the guest", "at_the_end": {"neighbours": {"N": {"count": 6, "shortest_Å": 2.04, "mean_Å": 2.31}, "Ti": {"count": 11, "shortest_Å": 2.84, "mean_Å": 3.26}}, "charge_e": 2.06, "volume_Å³": 12.4, "moment_μB": 0.0, "cell's_moment_μB": 0.3}, "jump_Å": 2.25, "neighbours_left_behind": 5, "other_atoms_that_moved_over_1_Å": [], "band": [[0.0, 0.0], [0.1], [0.2, 0.2], [0.5, 0.64], [0.9, 1.26], [1.4, 0.8], [1.7, 0.52], [2.0, 0.02], [2.2, -0.51], [2.2, -0.67]], "moved_with_spin": false, "rise_in_the_cell's_pressure_from_start_to_top_GPa": 0.02, "estimated_change_at_a_relaxed_volume_eV": {"barrier": 0.0}}}], "run_times": ["r²SCAN relaxations and elastic bands in our DFT code, for a hop into a vacancy, 4 runs (119 atoms): 20 to 43 s each on one H200.", "searches for lower electronic states, and single points in r²SCAN, PBEsol and RPBE, in our DFT code, 6 runs (119 to 120 atoms): 33 to 145 s each on one H200.", "a search for paths on the learned potential PET-MAD-S 1.6, 4 runs (119 atoms): 670 to 811 s each on 4 vCPUs (AMD EPYC).", "r²SCAN relaxations and elastic bands in our DFT code, for a hop into a vacancy, 4 runs (119 atoms): 292 to 1,010 s each on 16 vCPUs (Intel Xeon 6975P-C, Intel Xeon Platinum 8488C).", "searches for lower electronic states, and single points in r²SCAN, PBEsol and RPBE, in our DFT code, 4 runs (119 atoms): 100 to 129 s each on one H100.", "r²SCAN relaxations in our DFT code, of a guest on the host's site, 4 runs (120 atoms): 93 to 127 s each on 8 vCPUs (AMD EPYC).", "searches for lower electronic states, and single points in r²SCAN, PBEsol and RPBE, in our DFT code, 5 runs (120 atoms): 1,017 to 2,901 s each on 16 vCPUs (Intel Xeon 6975P-C, Intel Xeon Platinum 8488C).", "r²SCAN relaxation of an element's crystal in our DFT code, 2 runs (2 atoms): 12 to 15 s each on 8 vCPUs (AMD EPYC).", "PBEsol relaxation of an element's crystal in our DFT code, 2 runs (2 atoms): 8 to 10 s each on 8 vCPUs (AMD EPYC).", "RPBE relaxation of an element's crystal in our DFT code, 2 runs (2 atoms): 8 to 11 s each on 8 vCPUs (AMD EPYC)."]}